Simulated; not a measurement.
{"material": "amorphous Si₆₁Al₃₃B₆ oxide", "family": "silicate glasses and oxynitrides", "design": {"base": "Si", "second": "B", "second_percent": 6, "third": "Al", "third_percent": 33, "fourth": null, "fourth_percent": 0, "nitrogen": 0}, "nominal_atomic_percent": {"Al": 11.76, "B": 2.14, "O": 64.35, "Si": 21.75}, "method": "One cell of this glass, which learned potentials quenched from the melt and DFT then relaxed. One cell's values scatter about the glass's. Springs kept the hot anions from pairing. So fast a quench leaves more disorder than a real glass has, and the composition may really crystallise or unmix. VASP then calculated the cells in r²SCAN+rVV10 at one k-point, without spin. A cell counts as relaxed if no force is over 0.15 eV/Å. A learned potential proposes how the ions follow a strain or a field, and directions in which it slides are pinned. That can leave one cell's modulus a fifth too high. The moduli are Voigt's averages, an upper bound. Neighbours are counted within 1.32 times the cation's usual distance to its three nearest anions, and their means are over the cations. The mean bond length averages each kind of bond's median. The formation energy is from the elements' crystals and molecules, whose runs had their own cutoff and k-meshes, with no correction. The electrons' responses are plain r²SCAN's. The spectrum is of independent electrons on a finer mesh, with the empty bands raised by HSE06's shift. Tauc's line is fitted where α is 30,000 to 200,000 per cm, and no gap is given where it ends well below the cells' lowest transitions. The index is at 633 nm, from ε∞ in a finite field, with that spectrum's dispersion.", "check_against_measurements": {"summary": "Against measurements on dense films and bulk glasses of oxides and oxynitrides, this method's mean error, and its root-mean-square error in a change, were: density 1% low and 5% (45 cases); Young's modulus 18% low and 21% (29 cases); index 1% high and 3% (34 cases); dielectric constant κ 3% low and 37% (76 cases); Tauc gap 13% low and 23% (31 cases, and 1 with no value). Over amorphous materials of all sorts, they were 1% high and 2% for 50 bond lengths, and 1% high and 13% for 53 coordination numbers. No formation energy or thermal conductivity was compared.", "properties": {"density": {"bar": "met", "least_change_taken_as_resolved": "12%"}, "Young's modulus": {"bar": "missed, with an error in a change of 21% (23% among films), against a bar of 11% and 64% for predicting no change", "least_change_taken_as_resolved": "26%"}, "refractive index": {"bar": "missed, with an error in a change of 4.1% among films, against a bar of 3.5% and 19% for predicting no change", "least_change_taken_as_resolved": "7%"}, "dielectric constant κ": {"bar": "missed, with an error in a change of 37% (45% among films), against a bar of 15% and 90% for predicting no change", "least_change_taken_as_resolved": "57%"}, "Tauc gap": {"bar": "missed, with an error in a change of 23%, against a bar of 9% and 39% for predicting no change", "least_change_taken_as_resolved": "26%"}, "mean bond length": {"bar": "missed, with an error in a change of 2.7% among films, against a bar of 2% and 22% for predicting no change", "least_change_taken_as_resolved": "4%"}, "mean coordination number": {"bar": "missed, with an error in a change of 13% (15% among films), against a bar of 10% and 69% for predicting no change", "least_change_taken_as_resolved": "17%"}}}, "atoms_in_the_cell": {"Al": 11, "B": 3, "O": 63, "Si": 21}, "density_g_per_cm3": 2.395, "youngs_modulus_gpa": 67.733, "mean_coordination": 3.943, "mean_bond_length_angstrom": 1.65, "formation_energy_ev_per_atom": -2.969, "bulk_modulus_gpa": 46.969, "shear_modulus_gpa": 26.885, "failures": [], "structure_from_the_learned_potential": {"cubic_cell_side_angstrom": 11.034, "positions_angstrom": {"Al": [[11.002, 2.164, 5.507], [0.089, 10.181, 6.99], [10.681, 5.828, 9.087], [2.269, 6.048, 9.767], [5.568, 8.76, 1.324], [9.157, 10.532, 4.48], [1.483, 4.259, 7.193], [0.743, 7.577, 0.475], [2.981, 10.418, 8.112], [5.046, 7.319, 6.481], [9.755, 7.719, 5.373]], "B": [[7.234, 8.491, 4.896], [7.775, 10.455, 9.813], [10.856, 10.21, 1.939]], "O": [[6.567, 10.752, 9.255], [10.187, 7.529, 3.708], [1.568, 8.31, 4.378], [1.028, 6.721, 2.139], [3.96, 5.757, 9.5], [10.282, 10.428, 3.117], [8.415, 3.391, 2.62], [8.283, 0.247, 5.853], [0.685, 9.035, 1.917], [10.164, 9.435, 5.694], [2.427, 7.569, 10.854], [5.537, 10.399, 3.046], [8.25, 9.206, 9.617], [6.51, 3.56, 0.157], [7.228, 2.427, 4.863], [10.352, 6.371, 6.247], [3.618, 9.886, 4.736], [10.573, 9.668, 8.502], [10.645, 1.494, 9.587], [9.75, 1.781, 4.358], [1.494, 2.21, 4.73], [9.786, 2.215, 0.846], [10.897, 3.831, 6.167], [7.027, 5.586, 3.675], [0.054, 0.993, 6.925], [1.751, 0.332, 8.785], [7.897, 0.719, 2.98], [5.139, 7.729, 10.693], [6.088, 1.227, 1.196], [5.775, 5.875, 5.906], [3.404, 9.138, 9.159], [3.415, 7.675, 6.144], [4.125, 2.85, 0.906], [2.708, 4.208, 5.984], [6.678, 5.697, 9.674], [9.742, 4.639, 8.233], [4.023, 9.504, 0.863], [1.345, 5.653, 8.276], [9.704, 7.195, 8.773], [5.588, 7.59, 2.607], [6.986, 9.777, 1.166], [8.488, 0.395, 10.489], [7.011, 6.018, 1.146], [5.898, 8.707, 5.29], [3.51, 3.303, 3.487], [10.711, 4.449, 1.886], [7.9, 7.354, 5.431], [4.42, 0.238, 7.769], [5.695, 0.372, 5.396], [1.875, 9.748, 6.676], [2.342, 4.578, 1.428], [1.386, 4.759, 3.848], [4.829, 5.095, 2.195], [6.602, 1.661, 7.438], [5.516, 7.459, 8.106], [7.91, 9.299, 4.131], [0.628, 5.976, 10.592], [1.415, 2.905, 8.239], [5.182, 1.855, 9.732], [8.312, 4.787, 5.898], [10.473, 8.448, 10.865], [8.83, 4.585, 0.124], [10.803, 10.926, 0.785]], "Si": [[5.348, 6.606, 9.432], [5.672, 0.862, 8.537], [3.737, 3.935, 2.018], [9.763, 8.638, 9.44], [2.607, 8.859, 5.476], [9.944, 0.938, 10.92], [5.48, 2.333, 0.198], [8.325, 2.178, 3.686], [0.742, 1.495, 8.451], [2.318, 3.581, 4.562], [6.995, 1.188, 5.94], [1.076, 5.056, 2.314], [5.181, 10.152, 4.595], [3.68, 8.626, 10.616], [6.078, 6.076, 2.453], [9.748, 4.936, 6.662], [9.417, 3.672, 1.346], [6.701, 0.037, 2.066], [7.202, 5.755, 5.255], [0.567, 7.973, 3.182], [7.251, 4.962, 10.991]]}}, "structure_relaxed_by_dft": {"cubic_cell_side_angstrom": 11.013, "positions_angstrom": {"Al": [[10.989, 2.158, 5.497], [0.081, 10.16, 6.981], [10.655, 5.791, 9.088], [2.261, 6.043, 9.754], [5.55, 8.751, 1.318], [9.14, 10.499, 4.466], [1.499, 4.257, 7.181], [0.73, 7.555, 0.488], [2.964, 10.394, 8.092], [5.044, 7.319, 6.474], [9.733, 7.698, 5.372]], "B": [[7.214, 8.469, 4.889], [7.747, 10.422, 9.794], [10.844, 10.198, 1.935]], "O": [[6.54, 10.725, 9.234], [10.14, 7.518, 3.699], [1.553, 8.285, 4.379], [1.015, 6.702, 2.151], [3.951, 5.77, 9.48], [10.276, 10.425, 3.119], [8.372, 3.396, 2.59], [8.299, 0.277, 5.831], [0.677, 9.01, 1.915], [10.143, 9.412, 5.684], [2.412, 7.554, 10.85], [5.525, 10.375, 3.025], [8.221, 9.172, 9.588], [6.507, 3.564, 0.15], [7.201, 2.433, 4.838], [10.346, 6.352, 6.232], [3.6, 9.873, 4.725], [10.553, 9.629, 8.489], [10.615, 1.495, 9.558], [9.744, 1.836, 4.331], [1.518, 2.19, 4.751], [9.763, 2.209, 0.839], [10.901, 3.822, 6.166], [7.006, 5.576, 3.68], [0.057, 0.988, 6.914], [1.752, 0.335, 8.78], [7.885, 0.719, 2.969], [5.124, 7.728, 10.682], [6.085, 1.226, 1.173], [5.763, 5.859, 5.924], [3.373, 9.108, 9.137], [3.408, 7.664, 6.144], [4.117, 2.848, 0.894], [2.733, 4.206, 5.983], [6.672, 5.707, 9.651], [9.721, 4.607, 8.225], [4.004, 9.506, 0.864], [1.338, 5.646, 8.267], [9.674, 7.153, 8.759], [5.571, 7.583, 2.603], [6.978, 9.753, 1.149], [8.469, 0.384, 10.466], [7.022, 6.013, 1.149], [5.873, 8.681, 5.275], [3.523, 3.294, 3.481], [10.69, 4.435, 1.893], [7.884, 7.335, 5.43], [4.407, 0.222, 7.742], [5.704, 0.357, 5.382], [1.859, 9.73, 6.668], [2.343, 4.581, 1.431], [1.385, 4.73, 3.856], [4.83, 5.09, 2.174], [6.597, 1.661, 7.421], [5.525, 7.484, 8.094], [7.885, 9.287, 4.13], [0.623, 5.955, 10.585], [1.422, 2.91, 8.233], [5.168, 1.858, 9.7], [8.304, 4.764, 5.887], [10.431, 8.411, 10.856], [8.832, 4.585, 0.1], [10.791, 10.906, 0.776]], "Si": [[5.343, 6.617, 9.413], [5.657, 0.859, 8.509], [3.737, 3.929, 2.011], [9.732, 8.601, 9.424], [2.596, 8.843, 5.47], [9.922, 0.935, 10.892], [5.473, 2.337, 0.185], [8.307, 2.186, 3.666], [0.745, 1.498, 8.436], [2.339, 3.562, 4.568], [6.99, 1.196, 5.921], [1.075, 5.039, 2.324], [5.167, 10.129, 4.575], [3.657, 8.618, 10.602], [6.075, 6.071, 2.447], [9.74, 4.917, 6.653], [9.397, 3.669, 1.334], [6.693, 0.038, 2.048], [7.185, 5.734, 5.261], [0.549, 7.953, 3.184], [7.251, 4.965, 10.961]]}}, "run_times": ["melt and quench on the learned potential PET-MAD-S 1.6 (with VASP's single points, to correct its pressure), 6 runs (98 to 101 atoms): 3,897 to 7,786 s each on 4 vCPUs (AMD EPYC, Intel Xeon).", "r²SCAN+rVV10 relaxation in VASP, 6 runs (98 to 101 atoms): 296 to 441 s each on 16 vCPUs (AMD EPYC, Intel Xeon).", "r²SCAN response to a field in VASP, 4 runs (101 atoms): 917 to 1,283 s each on 16 vCPUs (AMD EPYC, Intel Xeon).", "r²SCAN+rVV10 force constants in VASP, 4 runs (101 atoms): 454 to 623 s each on 16 vCPUs (AMD EPYC).", "r²SCAN+rVV10 elastic constants in VASP, 6 runs (98 to 101 atoms): 842 to 1,366 s each on 16 vCPUs (AMD EPYC).", "HSE06 levels in VASP, 4 runs (101 atoms): 135 to 182 s each on 16 vCPUs (AMD EPYC).", "r²SCAN optical spectrum in VASP, 4 runs (101 atoms): 493 to 1,253 s each on 16 vCPUs (AMD EPYC, Intel Xeon).", "r²SCAN response to a field in VASP (again, by damped steps, as the Born charges had missed their sum rule), 2 runs (101 atoms): 2,140 to 3,273 s each on 16 vCPUs (AMD EPYC)."]}